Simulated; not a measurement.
{"formula": "Zr5Au4Al", "space_group": "P4/mmm", "property": "plasma frequency and Fermi velocity", "method": {"name": "r²SCAN", "program": "The DFT code and BoltzTraP2 26.3.1", "known_error": "In our tests on 28 metals, its plasma frequencies missed the measured ones by 13% in the median and were mostly too high, most of all in the magnets Fe and FeSn, at 1.7 and 2.6 times the measured."}, "notes": ["BoltzTraP2 interpolated the bands from 1012 irreducible k-points. The sums over the Fermi surface are at 300 K, without spin–orbit coupling. The plasma frequency is Drude's, unscreened. All electrons are taken to have one mean free path λ, which isn't calculated. Correlations that make electrons heavier are left out.", "These are the figures of the magnetic order that is given, and can change much with that order."], "caution": "The crystal's structure or ground state is in some doubt; see the notes after the results.", "structure": {"cell": {"a": 3.08, "c": 20.521}, "sites": [["Zr", "1a", 0, 0, 0], ["Zr", "2g", 0, 0, 0.2004], ["Zr", "2g", 0, 0, 0.4009], ["Au", "2h", 0.5, 0.5, 0.1], ["Au", "2h", 0.5, 0.5, 0.2997], ["Al", "1d", 0.5, 0.5, 0.5]], "relaxed_in": "r²SCAN", "starting_structure": "a calculated one from the Alexandria database"}, "values": {"plasma_frequency_eV": 5.04, "rms_fermi_velocity_1e5_m_per_s": 4.51, "resistivity_times_mean_free_path_1e-16_ohm_m2": 9.77, "lowest_plasma_frequency_eV": 3.4, "highest_plasma_frequency_eV": 5.68, "resistivity_times_mean_free_path_along_best_axis_1e-16_ohm_m2": 7.67, "resistivity_times_mean_free_path_along_worst_axis_1e-16_ohm_m2": 21.6}, "ground_state": {"method": "r²SCAN", "program": "dft", "energy_above_hull_meV_per_atom": 71, "magnetic_order": "antiferromagnetic", "kind_of_order_is_decided_in_this_method": false}, "notes_on_the_results": {"notes": ["The plasma frequency is 5.68 eV in the ab plane and 3.40 along c, with a root mean square of 5.04. On their own k-mesh, these sums have 0.93 states per eV and atom at the Fermi level.", "The resistivity times λ is 7.67 × 10⁻¹⁶ Ω m² in the ab plane and 21.6 along c, with a harmonic mean of 9.77.", "The remaining notes are on the crystal's structure and ground state.", "The magnetic order is undecided, since the lowest states are too close to rank with confidence. DFT often gives a metal weak moments that the real one lacks, so this one's may not be real."]}, "run_times": {"this_property": ["r²SCAN single point with band energies, 12 runs (20 atoms, 256 k-points, spin-polarised): from 40 s (bands at 42 k-points) to 3.0 min (bands at 320 k-points) on 16 vCPUs (AMD EPYC), summing to 21 min.", "BoltzTraP2, band interpolation and Boltzmann transport, 5 runs (20 atoms, 44 bands): from 12 s (42 irreducible k-points) to 36 s (1,012 irreducible k-points) on 4 vCPUs (AMD EPYC), summing to 1.7 min.", "Together these used 5.8 vCPU-hours."]}}